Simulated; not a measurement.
{"formula": "MnIrPtAl", "space_group": "I-4m2", "property": "relaxed structure and formation energy", "method": {"name": "r²SCAN", "program": "our DFT code", "known_error": "On magnetic metals in our tests, it missed measured formation enthalpies by 0.08 eV per atom and volumes by 2% on average. Its competing phases and elements may have used any of our builds. Put on one zero, their energies agreed within 0.13 meV per atom in nine of ten, but about one magnetic run in fifty ended in another state."}, "notes": ["A learned potential took the relaxation's first steps, and DFT finished it. No distortion of lower symmetry was looked for, except any that an order of spins or orbitals brings, so the crystal may be unstable against one.", "The values with spin–orbit coupling rest on a further run, with no atom moved and the spins started along c. All the others leave it out. In our tests on six compounds, our DFT code and VASP differed by 0.01 eV per atom on average in the coupling's effect on the formation energy.", "The hull is built from a list of measured and predicted phases of these elements, in the same method. Most of those were relaxed by a learned potential and then loosely by DFT, which in a few left the potential's cell as it was.", "In our tests the cohesive energies of 22 transition metals missed by 0.4 eV per atom on average, and a compound carries its elements' errors in proportion.", "The states at the Fermi level are averaged over about 0.1 eV.", "Our list of phases has no other structure of this formula, so none was compared.", "r²SCAN can give a metal moments that are too large, or that the real one lacks, and can choose the wrong order."], "caution": "Some of these results are doubtful; see the notes after them.", "structure": {"cell": {"a": 4.067, "c": 6.829}, "sites": [["Mn", "2a", 0, 0, 0], ["Ir", "2c", 0, 0.5, 0.25], ["Pt", "2d", 0, 0.5, 0.75], ["Al", "2b", 0, 0, 0.5]], "relaxed_in": "r²SCAN", "before_relaxation": {"source": "a calculated one from the Alexandria database", "space_group": "F-43m", "cell": {"a": 6.132}, "sites": [["Mn", "4a", 0, 0, 0], ["Ir", "4c", 0.25, 0.25, 0.25], ["Pt", "4d", 0.75, 0.75, 0.75], ["Al", "4b", 0.5, 0.5, 0.5]]}}, "values": {"formation_energy_eV_per_atom": -0.827, "energy_above_hull_meV_per_atom": 72, "cohesive_energy_eV_per_atom": 5.73, "band_gap_eV": 0.0, "states_at_fermi_level_per_eV_per_atom": 0.2, "unenhanced_sommerfeld_coefficient_mJ_per_K2_per_mol_of_atoms": 0.46, "density_g_per_cm3": 13.8, "volume_Å3_per_atom": 14.12, "magnetic_order": "antiferromagnetic", "kind_of_order_is_decided_in_this_method": true, "net_moment_μB_per_formula_unit": 0.0, "formation_energy_with_spin_orbit_eV_per_atom": -0.806, "band_gap_with_spin_orbit_eV": 0.0, "states_at_fermi_level_with_spin_orbit_per_eV_per_atom": 0.2, "dimensions_of_bonding": 3, "is_polar": false, "nearest_neighbours_Å": {"Ir–Al": 2.66, "Mn–Ir": 2.66, "Mn–Pt": 2.66}, "neighbours": {"Mn": "4 Ir at 2.66 Å, 4 Pt at 2.66 Å and 4 Al at 2.88 Å [cuboctahedron]", "Ir": "4 Mn at 2.66 Å, 4 Al at 2.66 Å and 4 Pt at 2.88 Å [cuboctahedron]", "Pt": "4 Mn at 2.66 Å, 4 Al at 2.66 Å and 4 Ir at 2.88 Å [cuboctahedron]", "Al": "4 Ir at 2.66 Å, 4 Pt at 2.66 Å and 4 Mn at 2.88 Å [cuboctahedron]"}, "lowest_mixture_of_other_formulas": [{"formula": "IrAl", "space_group": "Pm-3m", "share_of_atoms": 0.5, "formation_energy_eV_per_atom": -1.037, "structure_is_from": "the Materials Project"}, {"formula": "MnPt", "space_group": "P4/mmm", "share_of_atoms": 0.5, "formation_energy_eV_per_atom": -0.76, "structure_is_from": "the Materials Project"}], "energy_above_that_mixture_meV_per_atom": 72}, "notes_on_the_results": {"notes": ["The crystal's relaxation began in space group F-43m with 4 atoms in the primitive cell, and didn't keep that symmetry.", "The formation energy is relative to antiferromagnetic δ-Mn (lower in r²SCAN than its usual form), fcc Ir, fcc Pt and fcc Al.", "Against the structure on which the magnetic orders were first compared, the lowest one's relaxation strains the crystal by up to 11.3%.", "Its electrons could fill whole bands, but these overlap the next by at least 1.52 eV."]}, "run_times": {"relaxation_and_ground_state": ["The learned potential PET-OMat, first guess at the structure, which DFT may not use (4 atoms): 9 s on 4 vCPUs (AMD EPYC).", "Our DFT code, r²SCAN single point, 9 runs (spin-polarised): from 7 s (4 atoms, 6×6×6 k-mesh) to 51 s (8 atoms, 720 k-points) on 4 vCPUs (Intel Xeon), summing to 3.4 min.", "Our DFT code, r²SCAN single point, 2 runs (16 atoms, 256 k-points, spin-polarised, light settings): 19 to 38 s each on 16 vCPUs (Intel Xeon).", "Our DFT code, r²SCAN relaxation (4 atoms, 9×9×9 k-mesh, spin-polarised, 4 steps): 13 s on 4 vCPUs (Intel Xeon).", "Our DFT code, r²SCAN relaxation, 5 runs (spin-polarised): from 11 s (4 atoms, 16×16×16 k-mesh, 4 steps) to 30 s (8 atoms, 360 k-points, 8 steps) on 16 vCPUs (Intel Xeon), summing to 1.8 min.", "Our DFT code, r²SCAN single point with band energies (8 atoms, 720 k-points, bands at 193 k-points, spin-polarised): 70 s on 16 vCPUs (Intel Xeon).", "Our DFT code, r²SCAN single point with density of states (8 atoms, 245 k-points, 1,960-point k-mesh for the density of states, spin-polarised): 21 s on 16 vCPUs (Intel Xeon).", "Our DFT code, r²SCAN+SOC single point with density of states (8 atoms, 245 k-points, 1,960-point k-mesh for the density of states): 53 s on 16 vCPUs (Intel Xeon).", "Together these used 96 vCPU-minutes."]}}